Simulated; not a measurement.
{"formula": "Ba4Au3Ge20", "space_group": "Pm-3n", "property": "relaxed structure and ground state", "method": {"name": "r²SCAN0", "program": "dft", "in_general": "The crystal is relaxed with density functional theory in a plane-wave PAW code, using r²SCAN0, a hybrid of r²SCAN with a quarter of exact exchange, with spin. DFT starts from a learned potential's guess (PET-MAD or PET-OMat) where that lies near the starting structure, and from the starting structure too where the guess goes far. A few collinear magnetic orders are tried wherever a moment survives, and the relaxation keeps the starting symmetry unless such an order lowers it. All this is at 0 K, for perfectly ordered crystals, without zero-point energy, spin–orbit coupling, a Hubbard U or long-range dispersion forces. Here r²SCAN relaxes each crystal first and searches its magnetic orders. r²SCAN0 then relaxes it again on a coarser k-mesh, and its energy is corrected to the usual mesh by the change that r²SCAN shows between the two. In HSE06, where we tested it, that leaves an error of about 2 meV per atom in an insulator, and up to 20 in a metal. Where both functionals give a crystal no moments and a gap of over 0.15 eV, and r²SCAN shows that the coarser mesh displaces its structure, that is corrected in the same way."}, "notes": ["r²SCAN0 began from r²SCAN's result, and ran on a coarser k-mesh. Its energy is corrected to the usual mesh by the change that r²SCAN shows between the two, which in a metal leaves it uncertain by 5 to 20 meV per atom."], "structure": {"cell": {"a": 10.779}, "sites": [["Ba", "2a", 0, 0, 0], ["Ba", "6c", 0.25, 0, 0.5], ["Au", "6d", 0.25, 0.5, 0], ["Ge", "16i", 0.1836, 0.1836, 0.1836], ["Ge", "24k", 0, 0.1169, 0.3077]], "relaxed_in": "r²SCAN0", "starting_structure": "a calculated one from the Materials Project", "before_relaxation": {"space_group": "Pm-3n", "cell": {"a": 11.004}, "sites": [["Ba", "2a", 0, 0, 0], ["Ba", "6c", 0.25, 0, 0.5], ["Au", "6d", 0.25, 0.5, 0], ["Ge", "16i", 0.1831, 0.1831, 0.1831], ["Ge", "24k", 0, 0.1167, 0.3086]]}}, "values": {"volume_Å3_per_atom": 23.19, "density_g_per_cm3": 6.88, "formation_energy_eV_per_atom": -0.36, "band_gap_eV": 0.0, "magnetic_order": "none"}, "notes_on_the_results": {"notes": ["Relaxed Ba₄Au₃Ge₂₀: space group Pm-3n, 54 atoms in the primitive cell, 23.19 Å³ per atom, 6.88 g/cm³", "Neighbours: Ba1 has 20 Ge (8 at 3.43 and 12 at 3.55 Å). Ba2 has 20 Ge (8 at 3.63, 8 at 4.01 and 4 at 4.18 Å) and 4 Au at 3.81 Å. Au has 4 Ge at 2.52 Å and 4 Ba at 3.81 Å. Ge1 has 4 Ge (1 at 2.48 and 3 at 2.49 Å), 4 Ba (1 at 3.43 and 3 at 4.01 Å) and 3 Au at 4.01 Å [9 more Ge at 3.96 to 4.03 Å]. Ge2 has 3 Ge (2 at 2.49 and 1 at 2.52 Å), 1 Au at 2.52 Å and 4 Ba (1 at 3.55, 2 at 3.63 and 1 at 4.18 Å) [11 more Ge at 4.02 to 4.15 Å].", "Formation energy: −0.360 eV per atom, from bcc Ba (space group Im-3m), fcc Au (space group Fm-3m) and Ge (space group Fd-3m).", "Magnetism: no moments.", "r²SCAN had relaxed the crystal to 23.58 Å³ per atom.", "Band gap (r²SCAN0): none, so it is a metal."]}, "run_times": {"this_calculation": ["The learned potential PET-MAD, first guess at the structure, which DFT may not use (54 atoms): 13 s on 4 vCPUs (AMD EPYC).", "r²SCAN single point, 3 runs (54 atoms): from 30 s to 42 s (both of those: 5×5×5 k-mesh) on 16 vCPUs (Intel Xeon), summing to 1.8 min.", "r²SCAN single point (54 atoms, 4 k-points): 18 s on 4 vCPUs (AMD EPYC).", "r²SCAN relaxation (54 atoms, 32 k-points, 3 steps): 24 s on 16 vCPUs (AMD EPYC).", "r²SCAN0 relaxation (54 atoms, 4 k-points, 4 steps): 12 min on 32 vCPUs (AMD EPYC).", "Together these used 7.0 vCPU-hours."]}}